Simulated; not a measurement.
{"series": "a proton's hop in amorphous InGa₃Zn₂O₈, towards the channel's middle, in a stack of amorphous HfO₂ on amorphous InGa₃Zn₂O₈, by its depth at interface 1, amorphous InGa₃Zn₂O₈ under amorphous HfO₂", "what_changes": "its depth, and with it the local bonds and strain, which differ from site to site", "about": "These values are gathered from the members' own records, and the series may have further members that aren't given here. A pair of members is compared in the methods that have both. The methods disagree on it if two put it in opposite orders, each by more than any stated margin, and it's otherwise too close to tell if one is within that margin. Signs are counted likewise. A percentage is null where the mean size is within the margin. Agreement between methods doesn't show that they're right.", "quantities": [{"quantity": "the barrier from the start, in eV", "methods_and_checks": ["Plane-wave PAW DFT, with waves that fade out about a cutoff of 510 eV and end at 561, the one k-point (¼, ¼, ¼) and 0.01 eV of Gaussian smearing. A learned potential proposed each route, and r²SCAN and HSE06 each relaxed its ends and its elastic band, unless a member's note says otherwise. The other hybrids are single points on HSE06's path, and the other functionals on r²SCAN's. Each member has its own lowest route, so the partner atoms can differ, as well as what the series changes. A route has a start and an end. Each is this route's own local minimum, with the reactants or the products side by side, and their lowest form can lie well under it. Against 10 measured activation energies of H₂'s reaction with dangling bonds and of the H's loss, with zero-point terms, HSE06 was 0.35 eV off on average (16% of their size). That missed our marks, but beat predicting no change between like cases. The others' mean misses were: HISS 0.36 eV (17%), r²SCAN 0.39 eV (18%). At the Si and Ge of a channel, its barriers counted from H₂ in the gas were on average 0.33 eV too low (21%), and its energies to free an H atom 0.48 eV too high (18%). Some of the measured barriers count from H₂ dissolved in the oxide, which could move that first error by 0.1 eV (6%) either way. Those are all in Si, SiGe, SiC or SiO₂, and no other material's, passivant's or step's energy was checked."], "members": [{"member": "at a depth of 0.7 Å (O257, which was bonded to one Ga, one Hf and one Zn)", "HSE06": 0.72, "HISS": 0.91, "r²SCAN": 0.66}, {"member": "at a depth of 1.4 Å (O213, which was bonded to two Ga and one Hf)", "note": "In r²SCAN the program warned that an end may lie above its minimum, which would make the barrier from it too low. In r²SCAN another route's end, with the products placed otherwise, lies 0.31 eV under this one's, so the barrier from there is that much higher. The two paths differ in whether O109–Hf147 changes, so some of the functionals' spread may come from that.", "HSE06": 0.13, "HISS": 0.19, "r²SCAN": 0.04}, {"member": "at a depth of 2.5 Å (O227, which was bonded to two Ga and one In)", "note": "The two paths differ in whether Ga14–O115 changes, so some of the functionals' spread may come from that.", "HSE06": 0.41, "HISS": 0.53, "r²SCAN": 0.36}, {"member": "at a depth of 4.1 Å (O95, which was bonded to two In and one Ga)", "HSE06": 0.29, "HISS": 0.34, "r²SCAN": 0.28}, {"member": "at a depth of 6.3 Å (O65, which was bonded to two Ga and one In)", "HSE06": 0.06, "HISS": 0.1, "r²SCAN": 0.04}], "agreement": {"margin": 0.05, "all methods": {"on_each_member's_sign": {"agree": 3, "disagree": 0, "too_close_to_tell": 2}, "on_each_pair's_order": {"agree": 9, "disagree": 0, "too_close_to_tell": 1}}, "HISS against HSE06": {"on_each_member's_sign": {"agree": 5, "disagree": 0}, "on_each_pair's_order": {"agree": 10, "disagree": 0}, "mean_difference": 0.092, "mean_absolute_difference_as_percent_of_the_mean_size": 28.6, "mean_absolute_difference_in_changes_between_members_as_percent_of_their_mean_size": 23.1}, "r²SCAN against HSE06": {"on_each_member's_sign": {"agree": 3, "disagree": 0, "too_close_to_tell": 2}, "on_each_pair's_order": {"agree": 9, "disagree": 0, "too_close_to_tell": 1}, "mean_difference": -0.046, "mean_absolute_difference_as_percent_of_the_mean_size": 14.3, "mean_absolute_difference_in_changes_between_members_as_percent_of_their_mean_size": 12.5}}}, {"quantity": "the reverse barrier, in eV", "methods_and_checks": ["Plane-wave PAW DFT, with waves that fade out about a cutoff of 510 eV and end at 561, the one k-point (¼, ¼, ¼) and 0.01 eV of Gaussian smearing. A learned potential proposed each route, and r²SCAN and HSE06 each relaxed its ends and its elastic band, unless a member's note says otherwise. The other hybrids are single points on HSE06's path, and the other functionals on r²SCAN's. Each member has its own lowest route, so the partner atoms can differ, as well as what the series changes. A route has a start and an end. Each is this route's own local minimum, with the reactants or the products side by side, and their lowest form can lie well under it. Against 10 measured activation energies of H₂'s reaction with dangling bonds and of the H's loss, with zero-point terms, HSE06 was 0.35 eV off on average (16% of their size). That missed our marks, but beat predicting no change between like cases. The others' mean misses were: HISS 0.36 eV (17%), r²SCAN 0.39 eV (18%). At the Si and Ge of a channel, its barriers counted from H₂ in the gas were on average 0.33 eV too low (21%), and its energies to free an H atom 0.48 eV too high (18%). Some of the measured barriers count from H₂ dissolved in the oxide, which could move that first error by 0.1 eV (6%) either way. Those are all in Si, SiGe, SiC or SiO₂, and no other material's, passivant's or step's energy was checked."], "members": [{"member": "at a depth of 0.7 Å (O257, which was bonded to one Ga, one Hf and one Zn)", "HSE06": 0.6, "HISS": 0.78, "r²SCAN": 0.55}, {"member": "at a depth of 1.4 Å (O213, which was bonded to two Ga and one Hf)", "note": "In r²SCAN the program warned that an end may lie above its minimum, which would make the barrier from it too low. In r²SCAN another route's end, with the products placed otherwise, lies 0.31 eV under this one's, so the barrier from there is that much higher. The two paths differ in whether O109–Hf147 changes, so some of the functionals' spread may come from that.", "HSE06": 0.18, "HISS": 0.21, "r²SCAN": 0.19}, {"member": "at a depth of 2.5 Å (O227, which was bonded to two Ga and one In)", "note": "The two paths differ in whether Ga14–O115 changes, so some of the functionals' spread may come from that.", "HSE06": 1.41, "HISS": 1.4, "r²SCAN": 1.39}, {"member": "at a depth of 4.1 Å (O95, which was bonded to two In and one Ga)", "HSE06": 0.11, "HISS": 0.15, "r²SCAN": 0.1}, {"member": "at a depth of 6.3 Å (O65, which was bonded to two Ga and one In)", "HSE06": 0.05, "HISS": 0.08, "r²SCAN": 0.05}], "agreement": {"margin": 0.05, "all methods": {"on_each_member's_sign": {"agree": 4, "disagree": 0, "too_close_to_tell": 1}, "on_each_pair's_order": {"agree": 9, "disagree": 0, "too_close_to_tell": 1}}, "HISS against HSE06": {"on_each_member's_sign": {"agree": 4, "disagree": 0, "too_close_to_tell": 1}, "on_each_pair's_order": {"agree": 10, "disagree": 0}, "mean_difference": 0.054, "mean_absolute_difference_as_percent_of_the_mean_size": 12.3, "mean_absolute_difference_in_changes_between_members_as_percent_of_their_mean_size": 12.1}, "r²SCAN against HSE06": {"on_each_member's_sign": {"agree": 4, "disagree": 0, "too_close_to_tell": 1}, "on_each_pair's_order": {"agree": 9, "disagree": 0, "too_close_to_tell": 1}, "mean_difference": -0.014, "mean_absolute_difference_as_percent_of_the_mean_size": 3.8, "mean_absolute_difference_in_changes_between_members_as_percent_of_their_mean_size": 4.4}}}, {"quantity": "the reaction energy, in eV", "methods_and_checks": ["Plane-wave PAW DFT, with waves that fade out about a cutoff of 510 eV and end at 561, the one k-point (¼, ¼, ¼) and 0.01 eV of Gaussian smearing. A learned potential proposed each route, and r²SCAN and HSE06 each relaxed its ends and its elastic band, unless a member's note says otherwise. The other hybrids are single points on HSE06's path, and the other functionals on r²SCAN's. Each member has its own lowest route, so the partner atoms can differ, as well as what the series changes. A route has a start and an end. Each is this route's own local minimum, with the reactants or the products side by side, and their lowest form can lie well under it. Against 10 measured activation energies of H₂'s reaction with dangling bonds and of the H's loss, with zero-point terms, HSE06 was 0.35 eV off on average (16% of their size). That missed our marks, but beat predicting no change between like cases. The others' mean misses were: HISS 0.36 eV (17%), r²SCAN 0.39 eV (18%). At the Si and Ge of a channel, its barriers counted from H₂ in the gas were on average 0.33 eV too low (21%), and its energies to free an H atom 0.48 eV too high (18%). Some of the measured barriers count from H₂ dissolved in the oxide, which could move that first error by 0.1 eV (6%) either way. Those are all in Si, SiGe, SiC or SiO₂, and no other material's, passivant's or step's energy was checked."], "members": [{"member": "at a depth of 0.7 Å (O257, which was bonded to one Ga, one Hf and one Zn)", "HSE06": 0.12, "HISS": 0.12, "r²SCAN": 0.11}, {"member": "at a depth of 1.4 Å (O213, which was bonded to two Ga and one Hf)", "note": "In r²SCAN the program warned that an end may lie above its minimum, which would make the barrier from it too low. In r²SCAN another route's end, with the products placed otherwise, lies 0.31 eV under this one's, so the barrier from there is that much higher. The two paths differ in whether O109–Hf147 changes, so some of the functionals' spread may come from that.", "HSE06": -0.05, "HISS": -0.02, "r²SCAN": -0.15}, {"member": "at a depth of 2.5 Å (O227, which was bonded to two Ga and one In)", "note": "The two paths differ in whether Ga14–O115 changes, so some of the functionals' spread may come from that.", "HSE06": -1.0, "HISS": -0.87, "r²SCAN": -1.03}, {"member": "at a depth of 4.1 Å (O95, which was bonded to two In and one Ga)", "HSE06": 0.18, "HISS": 0.19, "r²SCAN": 0.18}, {"member": "at a depth of 6.3 Å (O65, which was bonded to two Ga and one In)", "HSE06": 0.01, "HISS": 0.02, "r²SCAN": -0.01}], "agreement": {"margin": 0.05, "all methods": {"on_each_member's_sign": {"agree": 3, "disagree": 0, "too_close_to_tell": 2}, "on_each_pair's_order": {"agree": 9, "disagree": 0, "too_close_to_tell": 1}}, "HISS against HSE06": {"on_each_member's_sign": {"agree": 3, "disagree": 0, "too_close_to_tell": 2}, "on_each_pair's_order": {"agree": 9, "disagree": 0, "too_close_to_tell": 1}, "mean_difference": 0.036, "mean_absolute_difference_as_percent_of_the_mean_size": 13.2, "mean_absolute_difference_in_changes_between_members_as_percent_of_their_mean_size": 11.1}, "r²SCAN against HSE06": {"on_each_member's_sign": {"agree": 3, "disagree": 0, "too_close_to_tell": 2}, "on_each_pair's_order": {"agree": 10, "disagree": 0}, "mean_difference": -0.032, "mean_absolute_difference_as_percent_of_the_mean_size": 11.8, "mean_absolute_difference_in_changes_between_members_as_percent_of_their_mean_size": 8.7}}}]}